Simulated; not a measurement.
{"material": "amorphous Ca₀.₇Si₀.₃O₁.₃ on GaN", "family": "amorphous insulators on GaN and silicon carbide", "design": {"channel": "GaN", "host": "Ca", "guest": "Si", "share": 0.3, "nitrogen": 0}, "what": "one periodic stack of amorphous Ca₀.₇Si₀.₃O₁.₃ and GaN(0001), with two interfaces", "formula": "Ca35Ga120H18N120O74Si15", "method": "Quenched from the melt with the learned potential PET-MAD, and partly relaxed in r²SCAN with the channel's inner planes held. The barriers use this stack's line-up, HSE06 edges for the channel, and dielectric-dependent PBE0 edges for the vibrating glass. The channel is two mirrored halves, whose backs are capped with hydrogen and face each other across a gap.", "check_against_measurements": {"summary": "Barriers for holes were compared with 18 photoemission values from three groups, mostly of simple oxides on GaN. A change of insulator within one group's values was 0.63 eV off, against 1.03 eV for predicting no change, but among the metal oxides alone it was hardly better than predicting no change. Barriers for electrons failed the same check (1.6 eV off, no better than no change), and oxynitrides, the interface's own dipole and the other properties are unchecked.", "properties": {"barrier for holes": {"bar": "missed, with an error in a change of 0.63 eV, where 0.5 was allowed and predicting no change gives 1.03", "least_change_taken_as_resolved": "0.65 eV"}}, "failed": {"barrier for electrons": "an error in a change of 1.63 eV, against a bar of 0.50 and 1.60 for predicting no change"}}, "known_limit": "Against 12 measured cases on GaN and SiC, ten of this method's conduction edges were within about 0.8 eV, as often high as low. MgO's was about 3 eV too low, and that of an oxide of Al and Ti 1.5 eV too high. So a change in the barrier for electrons between insulators was no better than predicting none.", "caveats": ["By our own rule, a cell is partly crystallised if its cations' strongest Bragg peak is over half a perfect crystal's. Glassy ones have 0.15 to 0.4 of it, and some lie between.", "The hybrid's gaps of these glasses can miss those of real films by about 2 eV either way. Silica's is 9.9 eV against a measured 8.9 (Afanas'ev and Stesmans, 2000), and MgO's barriers on GaN are 2.3 eV for holes and 0.1 for electrons, against a measured 1.2 and 2.8 (Supardan and colleagues, 2019)."], "quench_ps": 13.8, "partly_crystallised": false, "strongest_bragg_peak_of_the_cations": 0.278, "barriers_ev": {"electrons": 2.678, "holes": 0.503}, "r2scan_gap_at_one_k_point_ev": 1.375, "largest_force_left_ev_angstrom": 0.171, "structure_from_learned_potential": {"lattice_angstrom": [[9.567, 5.524, 0.0], [-9.567, 5.524, 0.0], [0.0, 0.0, 49.508]], "sites_fractional": [["Ga", 0.002, 0.4991, 0.5677], ["Ga", 0.1676, 0.8364, 0.5693], ["Ga", 0.0019, 0.0058, 0.5666], ["Ga", 0.1735, 0.3365, 0.5647], ["Ga", 0.3387, 0.6712, 0.5656], ["Ga", 0.3349, 0.1671, 0.5673], ["Ga", 0.5074, 0.5047, 0.5696], ["Ga", 0.6662, 0.8343, 0.5672], ["Ga", 0.4981, 0.9984, 0.5649], ["Ga", 0.6653, 0.3362, 0.5596], ["Ga", 0.8356, 0.6715, 0.5699], ["Ga", 0.835, 0.1694, 0.5623], ["N", 0.1658, 0.6668, 0.5551], ["N", 0.3324, 0.9995, 0.5535], ["N", 0.1687, 0.1674, 0.5531], ["N", 0.3397, 0.5036, 0.5543], ["N", 0.5027, 0.8356, 0.552], ["N", 0.4993, 0.3353, 0.5529], ["N", 0.6708, 0.6701, 0.5545], ["N", 0.8335, 0.0007, 0.5535], ["N", 0.6665, 0.1687, 0.5532], ["N", 0.8366, 0.5022, 0.5547], ["N", 0.002, 0.8382, 0.5551], ["N", 0.0049, 0.3377, 0.5526], ["Ga", 0.1669, 0.6675, 0.515], ["Ga", 0.3322, 0.9995, 0.5145], ["Ga", 0.1667, 0.166, 0.514], ["Ga", 0.3352, 0.501, 0.5146], ["Ga", 0.5007, 0.8332, 0.5136], ["Ga", 0.4975, 0.3337, 0.5136], ["Ga", 0.6672, 0.6668, 0.5152], ["Ga", 0.8331, 0.9982, 0.5139], ["Ga", 0.6658, 0.1654, 0.5129], ["Ga", 0.8359, 0.5029, 0.5141], ["Ga", 0.0005, 0.834, 0.5153], ["Ga", 0.0018, 0.3353, 0.5135], ["N", 0.0, 0.5, 0.5013], ["N", 0.1667, 0.8333, 0.5013], ["N", 0.0, 0.0, 0.5013], ["N", 0.1667, 0.3333, 0.5013], ["N", 0.3333, 0.6667, 0.5013], ["N", 0.3333, 0.1667, 0.5013], ["N", 0.5, 0.5, 0.5013], ["N", 0.6667, 0.8333, 0.5013], ["N", 0.5, 0.0, 0.5013], ["N", 0.6667, 0.3333, 0.5013], ["N", 0.8333, 0.6667, 0.5013], ["N", 0.8333, 0.1667, 0.5013], ["Ga", 0.0, 0.5, 0.4618], ["Ga", 0.1667, 0.8333, 0.4618], ["Ga", 0.0, 0.0, 0.4618], ["Ga", 0.1667, 0.3333, 0.4618], ["Ga", 0.3333, 0.6667, 0.4618], ["Ga", 0.3333, 0.1667, 0.4618], ["Ga", 0.5, 0.5, 0.4618], ["Ga", 0.6667, 0.8333, 0.4618], ["Ga", 0.5, 0.0, 0.4618], ["Ga", 0.6667, 0.3333, 0.4618], ["Ga", 0.8333, 0.6667, 0.4618], ["Ga", 0.8333, 0.1667, 0.4618], ["N", 0.1667, 0.6667, 0.4489], ["N", 0.3333, 1.0, 0.4489], ["N", 0.1667, 0.1667, 0.4489], ["N", 0.3333, 0.5, 0.4489], ["N", 0.5, 0.8333, 0.4489], ["N", 0.5, 0.3333, 0.4489], ["N", 0.6667, 0.6667, 0.4489], ["N", 0.8333, 1.0, 0.4489], ["N", 0.6667, 0.1667, 0.4489], ["N", 0.8333, 0.5, 0.4489], ["N", 0.0, 0.8333, 0.4489], ["N", 1.0, 0.3333, 0.4489], ["Ga", 0.1667, 0.6667, 0.4093], ["Ga", 0.3333, 1.0, 0.4093], ["Ga", 0.1667, 0.1667, 0.4093], ["Ga", 0.3333, 0.5, 0.4093], ["Ga", 0.5, 0.8333, 0.4093], ["Ga", 0.5, 0.3333, 0.4093], ["Ga", 0.6667, 0.6667, 0.4093], ["Ga", 0.8333, 1.0, 0.4093], ["Ga", 0.6667, 0.1667, 0.4093], ["Ga", 0.8333, 0.5, 0.4093], ["Ga", 0.0, 0.8333, 0.4093], ["Ga", 1.0, 0.3333, 0.4093], ["N", 0.0, 0.5, 0.3964], ["N", 0.1667, 0.8333, 0.3964], ["N", 0.0, 0.0, 0.3964], ["N", 0.1667, 0.3333, 0.3964], ["N", 0.3333, 0.6667, 0.3964], ["N", 0.3333, 0.1667, 0.3964], ["N", 0.5, 0.5, 0.3964], ["N", 0.6667, 0.8333, 0.3964], ["N", 0.5, 0.0, 0.3964], ["N", 0.6667, 0.3333, 0.3964], ["N", 0.8333, 0.6667, 0.3964], ["N", 0.8333, 0.1667, 0.3964], ["Ga", 0.0, 0.5, 0.3569], ["Ga", 0.1667, 0.8333, 0.3569], ["Ga", 0.0, 0.0, 0.3569], ["Ga", 0.1667, 0.3333, 0.3569], ["Ga", 0.3333, 0.6667, 0.3569], ["Ga", 0.3333, 0.1667, 0.3569], ["Ga", 0.5, 0.5, 0.3569], ["Ga", 0.6667, 0.8333, 0.3569], ["Ga", 0.5, 0.0, 0.3569], ["Ga", 0.6667, 0.3333, 0.3569], ["Ga", 0.8333, 0.6667, 0.3569], ["Ga", 0.8333, 0.1667, 0.3569], ["N", 0.1667, 0.6667, 0.344], ["N", 0.3333, 1.0, 0.344], ["N", 0.1667, 0.1667, 0.344], ["N", 0.3333, 0.5, 0.344], ["N", 0.5, 0.8333, 0.344], ["N", 0.5, 0.3333, 0.344], ["N", 0.6667, 0.6667, 0.344], ["N", 0.8333, 1.0, 0.344], ["N", 0.6667, 0.1667, 0.344], ["N", 0.8333, 0.5, 0.344], ["N", 0.0, 0.8333, 0.344], ["N", 1.0, 0.3333, 0.344], ["H", 0.3333, 1.0, 0.3234], ["H", 0.1667, 0.1667, 0.3234], ["H", 0.3333, 0.5, 0.3234], ["H", 0.5, 0.8333, 0.3234], ["H", 0.6667, 0.6667, 0.3234], ["H", 0.6667, 0.1667, 0.3234], ["H", 0.8333, 0.5, 0.3234], ["H", 0.0, 0.8333, 0.3234], ["H", 1.0, 0.3333, 0.3234], ["Ga", 0.0052, 0.5013, 0.9973], ["Ga", 0.1669, 0.8309, 0.0022], ["Ga", 0.9968, 0.9937, 0.001], ["Ga", 0.1678, 0.3323, 0.0077], ["Ga", 0.3329, 0.6628, 0.9991], ["Ga", 0.3292, 0.1582, 0.0002], ["Ga", 0.4999, 0.4951, 1.0], ["Ga", 0.6717, 0.8301, 0.0011], ["Ga", 0.5028, 0.0065, 0.9991], ["Ga", 0.6732, 0.3329, 0.998], ["Ga", 0.8381, 0.6643, 0.0007], ["Ga", 0.8372, 0.1619, 0.9961], ["N", 0.1684, 0.6646, 0.0128], ["N", 0.3342, 0.9983, 0.0138], ["N", 0.1659, 0.1634, 0.0132], ["N", 0.3351, 0.4989, 0.0137], ["N", 0.5013, 0.8333, 0.0116], ["N", 0.4991, 0.3255, 0.0117], ["N", 0.6663, 0.6605, 0.0135], ["N", 0.8361, 0.0006, 0.0131], ["N", 0.6751, 0.1677, 0.0119], ["N", 0.8382, 0.496, 0.0128], ["N", 0.0018, 0.833, 0.0145], ["N", 0.9996, 0.3313, 0.0119], ["Ga", 0.1665, 0.6657, 0.0522], ["Ga", 0.3342, 0.9998, 0.0528], ["Ga", 0.1667, 0.1644, 0.0535], ["Ga", 0.3358, 0.5023, 0.0534], ["Ga", 0.5002, 0.8339, 0.0516], ["Ga", 0.5007, 0.3322, 0.0517], ["Ga", 0.6671, 0.666, 0.0525], ["Ga", 0.8335, 0.0009, 0.0524], ["Ga", 0.6682, 0.1672, 0.0514], ["Ga", 0.8338, 0.4991, 0.0519], ["Ga", 0.9997, 0.8328, 0.0532], ["Ga", 0.9968, 0.333, 0.0524], ["N", 0.0, 0.5, 0.0654], ["N", 0.1667, 0.8333, 0.0654], ["N", 0.0, 0.0, 0.0654], ["N", 0.1667, 0.3333, 0.0654], ["N", 0.3333, 0.6667, 0.0654], ["N", 0.3333, 0.1667, 0.0654], ["N", 0.5, 0.5, 0.0654], ["N", 0.6667, 0.8333, 0.0654], ["N", 0.5, 0.0, 0.0654], ["N", 0.6667, 0.3333, 0.0654], ["N", 0.8333, 0.6667, 0.0654], ["N", 0.8333, 0.1667, 0.0654], ["Ga", 0.0, 0.5, 0.1049], ["Ga", 0.1667, 0.8333, 0.1049], ["Ga", 0.0, 0.0, 0.1049], ["Ga", 0.1667, 0.3333, 0.1049], ["Ga", 0.3333, 0.6667, 0.1049], ["Ga", 0.3333, 0.1667, 0.1049], ["Ga", 0.5, 0.5, 0.1049], ["Ga", 0.6667, 0.8333, 0.1049], ["Ga", 0.5, 0.0, 0.1049], ["Ga", 0.6667, 0.3333, 0.1049], ["Ga", 0.8333, 0.6667, 0.1049], ["Ga", 0.8333, 0.1667, 0.1049], ["N", 0.1667, 0.6667, 0.1178], ["N", 0.3333, 1.0, 0.1178], ["N", 0.1667, 0.1667, 0.1178], ["N", 0.3333, 0.5, 0.1178], ["N", 0.5, 0.8333, 0.1178], ["N", 0.5, 0.3333, 0.1178], ["N", 0.6667, 0.6667, 0.1178], ["N", 0.8333, 1.0, 0.1178], ["N", 0.6667, 0.1667, 0.1178], ["N", 0.8333, 0.5, 0.1178], ["N", 0.0, 0.8333, 0.1178], ["N", 1.0, 0.3333, 0.1178], ["Ga", 0.1667, 0.6667, 0.1574], ["Ga", 0.3333, 1.0, 0.1574], ["Ga", 0.1667, 0.1667, 0.1574], ["Ga", 0.3333, 0.5, 0.1574], ["Ga", 0.5, 0.8333, 0.1574], ["Ga", 0.5, 0.3333, 0.1574], ["Ga", 0.6667, 0.6667, 0.1574], ["Ga", 0.8333, 1.0, 0.1574], ["Ga", 0.6667, 0.1667, 0.1574], ["Ga", 0.8333, 0.5, 0.1574], ["Ga", 0.0, 0.8333, 0.1574], ["Ga", 1.0, 0.3333, 0.1574], ["N", 0.0, 0.5, 0.1703], ["N", 0.1667, 0.8333, 0.1703], ["N", 0.0, 0.0, 0.1703], ["N", 0.1667, 0.3333, 0.1703], ["N", 0.3333, 0.6667, 0.1703], ["N", 0.3333, 0.1667, 0.1703], ["N", 0.5, 0.5, 0.1703], ["N", 0.6667, 0.8333, 0.1703], ["N", 0.5, 0.0, 0.1703], ["N", 0.6667, 0.3333, 0.1703], ["N", 0.8333, 0.6667, 0.1703], ["N", 0.8333, 0.1667, 0.1703], ["Ga", 0.0, 0.5, 0.2098], ["Ga", 0.1667, 0.8333, 0.2098], ["Ga", 0.0, 0.0, 0.2098], ["Ga", 0.1667, 0.3333, 0.2098], ["Ga", 0.3333, 0.6667, 0.2098], ["Ga", 0.3333, 0.1667, 0.2098], ["Ga", 0.5, 0.5, 0.2098], ["Ga", 0.6667, 0.8333, 0.2098], ["Ga", 0.5, 0.0, 0.2098], ["Ga", 0.6667, 0.3333, 0.2098], ["Ga", 0.8333, 0.6667, 0.2098], ["Ga", 0.8333, 0.1667, 0.2098], ["N", 0.1667, 0.6667, 0.2228], ["N", 0.3333, 1.0, 0.2228], ["N", 0.1667, 0.1667, 0.2228], ["N", 0.3333, 0.5, 0.2228], ["N", 0.5, 0.8333, 0.2228], ["N", 0.5, 0.3333, 0.2228], ["N", 0.6667, 0.6667, 0.2228], ["N", 0.8333, 1.0, 0.2228], ["N", 0.6667, 0.1667, 0.2228], ["N", 0.8333, 0.5, 0.2228], ["N", 0.0, 0.8333, 0.2228], ["N", 1.0, 0.3333, 0.2228], ["H", 0.3333, 1.0, 0.2434], ["H", 0.1667, 0.1667, 0.2434], ["H", 0.3333, 0.5, 0.2434], ["H", 0.5, 0.8333, 0.2434], ["H", 0.6667, 0.6667, 0.2434], ["H", 0.6667, 0.1667, 0.2434], ["H", 0.8333, 0.5, 0.2434], ["H", 0.0, 0.8333, 0.2434], ["H", 1.0, 0.3333, 0.2434], ["O", 0.5752, 0.7123, 0.9122], ["O", 0.5043, 0.9844, 0.6018], ["Ca", 0.6889, 0.168, 0.9352], ["O", 0.0052, 0.6489, 0.8063], ["O", 0.6571, 0.5793, 0.7447], ["Si", 0.935, 0.4789, 0.8061], ["Ca", 0.776, 0.4332, 0.752], ["O", 0.3845, 0.7722, 0.9063], ["O", 0.4452, 0.7499, 0.775], ["O", 0.1518, 0.9087, 0.7093], ["Ca", 0.8626, 0.5145, 0.9386], ["O", 0.1694, 0.8357, 0.6062], ["O", 0.2921, 0.4544, 0.8087], ["O", 0.0239, 0.6674, 0.9064], ["Ca", 0.1046, 0.8695, 0.761], ["Ca", 0.1973, 0.7099, 0.9361], ["Ca", 0.6307, 0.599, 0.8783], ["Ca", 0.0167, 0.0223, 0.6946], ["O", 0.3372, 0.2621, 0.8331], ["O", 0.9894, 0.0401, 0.6056], ["O", 0.9203, 0.4028, 0.7098], ["O", 0.6907, 0.8324, 0.9645], ["O", 0.162, 0.0101, 0.6595], ["O", 0.8474, 0.3449, 0.9103], ["O", 0.0507, 0.8482, 0.8687], ["O", 0.2967, 0.7501, 0.8315], ["Ca", 0.5704, 0.8775, 0.6874], ["O", 0.8265, 0.8071, 0.7135], ["Ca", 0.019, 0.3421, 0.9314], ["O", 0.7306, 0.1252, 0.6926], ["Si", 0.242, 0.2362, 0.7364], ["O", 0.3761, 0.2635, 0.7188], ["Si", 0.8954, 0.3265, 0.6224], ["O", 0.3855, 0.0138, 0.6783], ["Ca", 0.3566, 0.331, 0.6301], ["O", 0.9842, 0.2648, 0.6403], ["Si", 0.3644, 0.7865, 0.7503], ["O", 0.8617, 0.1584, 0.9589], ["O", 0.2264, 0.6322, 0.7441], ["Si", 0.7743, 0.2493, 0.7143], ["O", 0.4243, 0.506, 0.8553], ["Ca", 0.2999, 0.3079, 0.8799], ["O", 0.4713, 0.8496, 0.6457], ["Ca", 0.4685, 0.5552, 0.7701], ["Ca", 0.3467, 0.013, 0.6283], ["Ca", 0.477, 0.2965, 0.9436], ["O", 0.9968, 0.4284, 0.7811], ["Si", 0.8946, 0.9217, 0.7954], ["O", 0.3644, 0.7017, 0.6025], ["O", 0.8456, 0.8769, 0.6641], ["O", 0.2077, 0.1035, 0.7562], ["Ca", 0.7748, 0.6225, 0.8168], ["O", 0.2833, 0.1242, 0.9618], ["O", 0.8676, 0.1961, 0.5998], ["Si", 0.8077, 0.7188, 0.7414], ["Ca", 0.1684, 0.1961, 0.7949], ["O", 0.5515, 0.8066, 0.8643], ["O", 0.5186, 0.3438, 0.6578], ["O", 0.1581, 0.312, 0.6022], ["O", 0.0008, 0.4721, 0.6064], ["Ca", 0.2232, 0.61, 0.7953], ["O", 0.8542, 0.6671, 0.965], ["O", 0.2694, 0.3646, 0.7568], ["O", 0.7607, 0.8206, 0.8134], ["Si", 0.5481, 0.8279, 0.8959], ["Ca", 0.5136, 0.8474, 0.9493], ["Si", 0.0083, 0.8051, 0.8992], ["Ca", 0.9832, 0.8551, 0.6314], ["Ca", 0.5345, 0.8779, 0.8202], ["O", 0.5419, 0.48, 0.8078], ["O", 0.5044, 0.0272, 0.9626], ["O", 0.7689, 0.4155, 0.7977], ["O", 0.9594, 0.4195, 0.8339], ["O", 0.1088, 0.2152, 0.7184], ["O", 0.803, 0.6197, 0.6758], ["Si", 0.1471, 0.9759, 0.9521], ["Ca", 0.3083, 0.6274, 0.8649], ["O", 0.8621, 0.8374, 0.765], ["O", 0.6481, 0.2925, 0.7123], ["O", 0.3115, 0.8899, 0.7631], ["O", 0.6558, 0.9739, 0.9113], ["O", 0.6776, 0.3393, 0.9608], ["Si", 0.2152, 0.925, 0.6791], ["Ca", 0.8973, 0.4731, 0.8728], ["O", 0.4561, 0.8691, 0.7241], ["O", 0.6443, 0.8463, 0.6037], ["O", 0.7639, 0.3253, 0.6344], ["O", 0.6117, 0.1039, 0.8163], ["Ca", 0.5997, 0.2021, 0.6683], ["O", 0.7244, 0.4924, 0.8547], ["Ca", 0.1831, 0.6696, 0.6289], ["O", 0.331, 0.6519, 0.9623], ["Ca", 0.152, 0.8419, 0.8309], ["O", 0.0311, 0.5058, 0.9605], ["O", 0.0153, 0.9886, 0.9633], ["O", 0.8527, 0.6702, 0.6056], ["Ca", 0.6788, 0.6489, 0.944], ["O", 0.7816, 0.22, 0.7463], ["O", 0.4819, 0.4104, 0.9074], ["Ca", 0.5896, 0.2867, 0.8271], ["Ca", 0.8429, 0.96, 0.9334], ["Si", 0.4019, 0.4296, 0.826], ["O", 0.595, 0.6722, 0.6847], ["Si", 0.7607, 0.7392, 0.6825], ["Ca", 0.9984, 0.6342, 0.7002], ["O", 0.1243, 0.9449, 0.9195], ["O", 0.8519, 0.7708, 0.9085], ["O", 0.481, 0.4783, 0.9635], ["O", 0.3413, 0.1673, 0.6033], ["Ca", 0.0814, 0.3952, 0.74], ["Ca", 0.7997, 0.1854, 0.7903], ["Ca", 0.697, 0.5055, 0.6332], ["Si", 0.5056, 0.8447, 0.6146], ["Ca", 0.5557, 0.442, 0.6989], ["O", 0.1478, 0.7672, 0.6655], ["Ca", 0.4003, 0.0628, 0.7275], ["Ca", 0.3749, 0.5286, 0.929], ["O", 0.1962, 0.4128, 0.9017], ["Si", 0.0084, 0.1901, 0.6132], ["O", 0.0457, 0.9346, 0.8033], ["O", 0.1663, 0.8511, 0.9648], ["O", 0.9273, 0.0804, 0.7915], ["O", 0.9201, 0.664, 0.7406], ["O", 0.523, 0.487, 0.6049]]}, "structure_after_r2scan": {"lattice_angstrom": [[9.567, 5.524, 0.0], [-9.567, 5.524, 0.0], [0.0, 0.0, 49.508]], "sites_fractional": [["Ga", 0.9997, 0.498, 0.5683], ["Ga", 0.1652, 0.8338, 0.5703], ["Ga", 0.9993, 0.005, 0.5675], ["Ga", 0.1694, 0.3342, 0.5652], ["Ga", 0.3343, 0.668, 0.5652], ["Ga", 0.3335, 0.1651, 0.568], ["Ga", 0.5035, 0.503, 0.5689], ["Ga", 0.6624, 0.8318, 0.5679], ["Ga", 0.4957, 0.9961, 0.565], ["Ga", 0.6635, 0.3357, 0.5602], ["Ga", 0.8336, 0.6723, 0.5698], ["Ga", 0.8316, 0.1679, 0.5625], ["N", 0.1625, 0.6651, 0.555], ["N", 0.33, 0.9975, 0.5538], ["N", 0.1668, 0.1662, 0.5537], ["N", 0.335, 0.5005, 0.554], ["N", 0.5002, 0.8333, 0.552], ["N", 0.4971, 0.3334, 0.553], ["N", 0.668, 0.6692, 0.5544], ["N", 0.8306, 0.9992, 0.5539], ["N", 0.6639, 0.1675, 0.5532], ["N", 0.8349, 0.5021, 0.555], ["N", 0.0014, 0.8388, 0.5554], ["N", 0.0016, 0.3359, 0.5529], ["Ga", 0.1662, 0.6674, 0.5152], ["Ga", 0.3316, 0.9991, 0.5148], ["Ga", 0.1665, 0.1658, 0.5145], ["Ga", 0.3344, 0.5004, 0.5146], ["Ga", 0.5006, 0.833, 0.5137], ["Ga", 0.4972, 0.3333, 0.5138], ["Ga", 0.6669, 0.6671, 0.5152], ["Ga", 0.8328, 0.9978, 0.5143], ["Ga", 0.6654, 0.1654, 0.5131], ["Ga", 0.8358, 0.5029, 0.5144], ["Ga", 0.0008, 0.8344, 0.5156], ["Ga", 0.0017, 0.3353, 0.5138], ["N", 0.0, 0.5, 0.5013], ["N", 0.1667, 0.8333, 0.5013], ["N", 0.0, 0.0, 0.5013], ["N", 0.1667, 0.3333, 0.5013], ["N", 0.3333, 0.6667, 0.5013], ["N", 0.3333, 0.1667, 0.5013], ["N", 0.5, 0.5, 0.5013], ["N", 0.6667, 0.8333, 0.5013], ["N", 0.5, 0.0, 0.5013], ["N", 0.6667, 0.3333, 0.5013], ["N", 0.8333, 0.6667, 0.5013], ["N", 0.8333, 0.1667, 0.5013], ["Ga", 0.0, 0.5, 0.4618], ["Ga", 0.1667, 0.8333, 0.4618], ["Ga", 0.0, 0.0, 0.4618], ["Ga", 0.1667, 0.3333, 0.4618], ["Ga", 0.3333, 0.6667, 0.4618], ["Ga", 0.3333, 0.1667, 0.4618], ["Ga", 0.5, 0.5, 0.4618], ["Ga", 0.6667, 0.8333, 0.4618], ["Ga", 0.5, 0.0, 0.4618], ["Ga", 0.6667, 0.3333, 0.4618], ["Ga", 0.8333, 0.6667, 0.4618], ["Ga", 0.8333, 0.1667, 0.4618], ["N", 0.1667, 0.6667, 0.4489], ["N", 0.3333, 1.0, 0.4489], ["N", 0.1667, 0.1667, 0.4489], ["N", 0.3333, 0.5, 0.4489], ["N", 0.5, 0.8333, 0.4489], ["N", 0.5, 0.3333, 0.4489], ["N", 0.6667, 0.6667, 0.4489], ["N", 0.8333, 1.0, 0.4489], ["N", 0.6667, 0.1667, 0.4489], ["N", 0.8333, 0.5, 0.4489], ["N", 0.0, 0.8333, 0.4489], ["N", 1.0, 0.3333, 0.4489], ["Ga", 0.1667, 0.6667, 0.4093], ["Ga", 0.3333, 1.0, 0.4093], ["Ga", 0.1667, 0.1667, 0.4093], ["Ga", 0.3333, 0.5, 0.4093], ["Ga", 0.5, 0.8333, 0.4093], ["Ga", 0.5, 0.3333, 0.4093], ["Ga", 0.6667, 0.6667, 0.4093], ["Ga", 0.8333, 1.0, 0.4093], ["Ga", 0.6667, 0.1667, 0.4093], ["Ga", 0.8333, 0.5, 0.4093], ["Ga", 0.0, 0.8333, 0.4093], ["Ga", 1.0, 0.3333, 0.4093], ["N", 0.0, 0.5, 0.3964], ["N", 0.1667, 0.8333, 0.3964], ["N", 0.0, 0.0, 0.3964], ["N", 0.1667, 0.3333, 0.3964], ["N", 0.3333, 0.6667, 0.3964], ["N", 0.3333, 0.1667, 0.3964], ["N", 0.5, 0.5, 0.3964], ["N", 0.6667, 0.8333, 0.3964], ["N", 0.5, 0.0, 0.3964], ["N", 0.6667, 0.3333, 0.3964], ["N", 0.8333, 0.6667, 0.3964], ["N", 0.8333, 0.1667, 0.3964], ["Ga", 0.0, 0.5, 0.3569], ["Ga", 0.1667, 0.8333, 0.3569], ["Ga", 0.0, 0.0, 0.3569], ["Ga", 0.1667, 0.3333, 0.3569], ["Ga", 0.3333, 0.6667, 0.3569], ["Ga", 0.3333, 0.1667, 0.3569], ["Ga", 0.5, 0.5, 0.3569], ["Ga", 0.6667, 0.8333, 0.3569], ["Ga", 0.5, 0.0, 0.3569], ["Ga", 0.6667, 0.3333, 0.3569], ["Ga", 0.8333, 0.6667, 0.3569], ["Ga", 0.8333, 0.1667, 0.3569], ["N", 0.1667, 0.6667, 0.344], ["N", 0.3333, 1.0, 0.344], ["N", 0.1667, 0.1667, 0.344], ["N", 0.3333, 0.5, 0.344], ["N", 0.5, 0.8333, 0.344], ["N", 0.5, 0.3333, 0.344], ["N", 0.6667, 0.6667, 0.344], ["N", 0.8333, 1.0, 0.344], ["N", 0.6667, 0.1667, 0.344], ["N", 0.8333, 0.5, 0.344], ["N", 0.0, 0.8333, 0.344], ["N", 1.0, 0.3333, 0.344], ["H", 0.3333, 1.0, 0.3234], ["H", 0.1667, 0.1667, 0.3234], ["H", 0.3333, 0.5, 0.3234], ["H", 0.5, 0.8333, 0.3234], ["H", 0.6667, 0.6667, 0.3234], ["H", 0.6667, 0.1667, 0.3234], ["H", 0.8333, 0.5, 0.3234], ["H", 0.0, 0.8333, 0.3234], ["H", 1.0, 0.3333, 0.3234], ["Ga", 0.0031, 0.5015, 0.9974], ["Ga", 0.1648, 0.8317, 0.0021], ["Ga", 0.9947, 0.9944, 0.0008], ["Ga", 0.1664, 0.3328, 0.0073], ["Ga", 0.3303, 0.6637, 0.9988], ["Ga", 0.3271, 0.1585, 0.0002], ["Ga", 0.4977, 0.4968, 0.0001], ["Ga", 0.6697, 0.8306, 0.0008], ["Ga", 0.5006, 0.007, 0.9991], ["Ga", 0.6703, 0.3334, 0.9981], ["Ga", 0.8354, 0.6646, 0.0003], ["Ga", 0.8336, 0.1619, 0.9964], ["N", 0.1663, 0.6655, 0.0128], ["N", 0.3321, 0.9988, 0.0139], ["N", 0.164, 0.1637, 0.0133], ["N", 0.3329, 0.5001, 0.0138], ["N", 0.4996, 0.8337, 0.0116], ["N", 0.4967, 0.3264, 0.0117], ["N", 0.6649, 0.6616, 0.0135], ["N", 0.8342, 0.0007, 0.0131], ["N", 0.6725, 0.1684, 0.0121], ["N", 0.8362, 0.4967, 0.0127], ["N", 0.9995, 0.8332, 0.0143], ["N", 0.9979, 0.3314, 0.0119], ["Ga", 0.1663, 0.6659, 0.0521], ["Ga", 0.3339, 0.9998, 0.0527], ["Ga", 0.1665, 0.1645, 0.0533], ["Ga", 0.3354, 0.5024, 0.0532], ["Ga", 0.4999, 0.834, 0.0514], ["Ga", 0.5004, 0.3323, 0.0516], ["Ga", 0.667, 0.6663, 0.0524], ["Ga", 0.8332, 0.0008, 0.0522], ["Ga", 0.6678, 0.1673, 0.0514], ["Ga", 0.8336, 0.4993, 0.0517], ["Ga", 0.9994, 0.8327, 0.0529], ["Ga", 0.9966, 0.3331, 0.0522], ["N", 0.0, 0.5, 0.0654], ["N", 0.1667, 0.8333, 0.0654], ["N", 0.0, 0.0, 0.0654], ["N", 0.1667, 0.3333, 0.0654], ["N", 0.3333, 0.6667, 0.0654], ["N", 0.3333, 0.1667, 0.0654], ["N", 0.5, 0.5, 0.0654], ["N", 0.6667, 0.8333, 0.0654], ["N", 0.5, 0.0, 0.0654], ["N", 0.6667, 0.3333, 0.0654], ["N", 0.8333, 0.6667, 0.0654], ["N", 0.8333, 0.1667, 0.0654], ["Ga", 0.0, 0.5, 0.1049], ["Ga", 0.1667, 0.8333, 0.1049], ["Ga", 0.0, 0.0, 0.1049], ["Ga", 0.1667, 0.3333, 0.1049], ["Ga", 0.3333, 0.6667, 0.1049], ["Ga", 0.3333, 0.1667, 0.1049], ["Ga", 0.5, 0.5, 0.1049], ["Ga", 0.6667, 0.8333, 0.1049], ["Ga", 0.5, 0.0, 0.1049], ["Ga", 0.6667, 0.3333, 0.1049], ["Ga", 0.8333, 0.6667, 0.1049], ["Ga", 0.8333, 0.1667, 0.1049], ["N", 0.1667, 0.6667, 0.1178], ["N", 0.3333, 1.0, 0.1178], ["N", 0.1667, 0.1667, 0.1178], ["N", 0.3333, 0.5, 0.1178], ["N", 0.5, 0.8333, 0.1178], ["N", 0.5, 0.3333, 0.1178], ["N", 0.6667, 0.6667, 0.1178], ["N", 0.8333, 1.0, 0.1178], ["N", 0.6667, 0.1667, 0.1178], ["N", 0.8333, 0.5, 0.1178], ["N", 0.0, 0.8333, 0.1178], ["N", 1.0, 0.3333, 0.1178], ["Ga", 0.1667, 0.6667, 0.1574], ["Ga", 0.3333, 1.0, 0.1574], ["Ga", 0.1667, 0.1667, 0.1574], ["Ga", 0.3333, 0.5, 0.1574], ["Ga", 0.5, 0.8333, 0.1574], ["Ga", 0.5, 0.3333, 0.1574], ["Ga", 0.6667, 0.6667, 0.1574], ["Ga", 0.8333, 1.0, 0.1574], ["Ga", 0.6667, 0.1667, 0.1574], ["Ga", 0.8333, 0.5, 0.1574], ["Ga", 0.0, 0.8333, 0.1574], ["Ga", 1.0, 0.3333, 0.1574], ["N", 0.0, 0.5, 0.1703], ["N", 0.1667, 0.8333, 0.1703], ["N", 0.0, 0.0, 0.1703], ["N", 0.1667, 0.3333, 0.1703], ["N", 0.3333, 0.6667, 0.1703], ["N", 0.3333, 0.1667, 0.1703], ["N", 0.5, 0.5, 0.1703], ["N", 0.6667, 0.8333, 0.1703], ["N", 0.5, 0.0, 0.1703], ["N", 0.6667, 0.3333, 0.1703], ["N", 0.8333, 0.6667, 0.1703], ["N", 0.8333, 0.1667, 0.1703], ["Ga", 0.0, 0.5, 0.2098], ["Ga", 0.1667, 0.8333, 0.2098], ["Ga", 0.0, 0.0, 0.2098], ["Ga", 0.1667, 0.3333, 0.2098], ["Ga", 0.3333, 0.6667, 0.2098], ["Ga", 0.3333, 0.1667, 0.2098], ["Ga", 0.5, 0.5, 0.2098], ["Ga", 0.6667, 0.8333, 0.2098], ["Ga", 0.5, 0.0, 0.2098], ["Ga", 0.6667, 0.3333, 0.2098], ["Ga", 0.8333, 0.6667, 0.2098], ["Ga", 0.8333, 0.1667, 0.2098], ["N", 0.1667, 0.6667, 0.2228], ["N", 0.3333, 1.0, 0.2228], ["N", 0.1667, 0.1667, 0.2228], ["N", 0.3333, 0.5, 0.2228], ["N", 0.5, 0.8333, 0.2228], ["N", 0.5, 0.3333, 0.2228], ["N", 0.6667, 0.6667, 0.2228], ["N", 0.8333, 1.0, 0.2228], ["N", 0.6667, 0.1667, 0.2228], ["N", 0.8333, 0.5, 0.2228], ["N", 0.0, 0.8333, 0.2228], ["N", 1.0, 0.3333, 0.2228], ["H", 0.3333, 1.0, 0.2434], ["H", 0.1667, 0.1667, 0.2434], ["H", 0.3333, 0.5, 0.2434], ["H", 0.5, 0.8333, 0.2434], ["H", 0.6667, 0.6667, 0.2434], ["H", 0.6667, 0.1667, 0.2434], ["H", 0.8333, 0.5, 0.2434], ["H", 0.0, 0.8333, 0.2434], ["H", 1.0, 0.3333, 0.2434], ["O", 0.5718, 0.7218, 0.9121], ["O", 0.4982, 0.9774, 0.6016], ["Ca", 0.6821, 0.1714, 0.9346], ["O", 0.0176, 0.6855, 0.7993], ["O", 0.6387, 0.6134, 0.7422], ["Si", 0.9477, 0.5143, 0.8021], ["Ca", 0.6896, 0.4289, 0.7515], ["O", 0.3718, 0.7662, 0.905], ["O", 0.4846, 0.8026, 0.7789], ["O", 0.1604, 0.9203, 0.7111], ["Ca", 0.857, 0.5127, 0.9385], ["O", 0.1651, 0.8284, 0.6071], ["O", 0.3137, 0.5176, 0.8127], ["O", 0.0134, 0.6719, 0.9066], ["Ca", 0.0894, 0.8576, 0.7622], ["Ca", 0.1896, 0.7109, 0.9354], ["Ca", 0.6383, 0.6161, 0.8787], ["Ca", 0.0433, 0.0431, 0.6964], ["O", 0.3266, 0.285, 0.8315], ["O", 0.9824, 0.0405, 0.6061], ["O", 0.954, 0.4025, 0.7109], ["O", 0.6857, 0.8322, 0.9643], ["O", 0.1664, 0.0022, 0.6603], ["O", 0.8473, 0.3489, 0.91], ["O", 0.0471, 0.8573, 0.8688], ["O", 0.3089, 0.7972, 0.8304], ["Ca", 0.5612, 0.9119, 0.6863], ["O", 0.8358, 0.8324, 0.7123], ["Ca", 0.012, 0.3356, 0.9322], ["O", 0.7138, 0.1583, 0.6936], ["Si", 0.2835, 0.252, 0.7404], ["O", 0.4403, 0.2958, 0.7291], ["Si", 0.8846, 0.3273, 0.623], ["O", 0.3893, 0.01, 0.6797], ["Ca", 0.3453, 0.3293, 0.6292], ["O", 0.9733, 0.2651, 0.6409], ["Si", 0.3959, 0.8013, 0.7522], ["O", 0.8517, 0.1568, 0.9593], ["O", 0.3026, 0.6315, 0.7467], ["Si", 0.7862, 0.2936, 0.7134], ["O", 0.4289, 0.5171, 0.8578], ["Ca", 0.312, 0.3151, 0.8804], ["O", 0.4456, 0.8349, 0.6448], ["Ca", 0.4633, 0.586, 0.7719], ["Ca", 0.3433, 0.0049, 0.6292], ["Ca", 0.4714, 0.3024, 0.9437], ["O", 0.0138, 0.4517, 0.7803], ["Si", 0.8893, 0.9423, 0.7938], ["O", 0.3546, 0.6924, 0.6019], ["O", 0.864, 0.9274, 0.6645], ["O", 0.2286, 0.1045, 0.7569], ["Ca", 0.7791, 0.6489, 0.8162], ["O", 0.2801, 0.1254, 0.9621], ["O", 0.8573, 0.1959, 0.6002], ["Si", 0.7993, 0.7377, 0.74], ["Ca", 0.1664, 0.1956, 0.7955], ["O", 0.5496, 0.8192, 0.8636], ["O", 0.5041, 0.3723, 0.6598], ["O", 0.148, 0.31, 0.6027], ["O", 0.9935, 0.4718, 0.6069], ["Ca", 0.233, 0.6568, 0.7949], ["O", 0.8458, 0.6649, 0.9647], ["O", 0.2835, 0.3623, 0.7626], ["O", 0.7591, 0.8453, 0.8128], ["Si", 0.538, 0.8313, 0.8954], ["Ca", 0.5092, 0.8484, 0.9489], ["Si", 0.0041, 0.8129, 0.8994], ["Ca", 0.9762, 0.8547, 0.6337], ["Ca", 0.5546, 0.9157, 0.8206], ["O", 0.5436, 0.4998, 0.8083], ["O", 0.5016, 0.0279, 0.9629], ["O", 0.7793, 0.4467, 0.7954], ["O", 0.9857, 0.4877, 0.8324], ["O", 0.177, 0.2469, 0.7169], ["O", 0.8094, 0.6665, 0.6701], ["Si", 0.1435, 0.9781, 0.952], ["Ca", 0.3151, 0.6491, 0.8578], ["O", 0.8601, 0.852, 0.7643], ["O", 0.7179, 0.3962, 0.7043], ["O", 0.2889, 0.8555, 0.7625], ["O", 0.6416, 0.9782, 0.9111], ["O", 0.6709, 0.3393, 0.961], ["Si", 0.2166, 0.9181, 0.681], ["Ca", 0.8942, 0.4843, 0.8723], ["O", 0.4791, 0.8983, 0.727], ["O", 0.6342, 0.8371, 0.6044], ["O", 0.7537, 0.3305, 0.6346], ["O", 0.629, 0.1422, 0.815], ["Ca", 0.5886, 0.2349, 0.6709], ["O", 0.7292, 0.5133, 0.8535], ["Ca", 0.1858, 0.6674, 0.632], ["O", 0.325, 0.6549, 0.9621], ["Ca", 0.1475, 0.8608, 0.8307], ["O", 0.0264, 0.5054, 0.9607], ["O", 0.0108, 0.9898, 0.9632], ["O", 0.8448, 0.6795, 0.6055], ["Ca", 0.6731, 0.6488, 0.9427], ["O", 0.7351, 0.2524, 0.7447], ["O", 0.5028, 0.4294, 0.9082], ["Ca", 0.5993, 0.3178, 0.8254], ["Ca", 0.8363, 0.9647, 0.933], ["Si", 0.4043, 0.4561, 0.8268], ["O", 0.6043, 0.7182, 0.6833], ["Si", 0.7698, 0.784, 0.6807], ["Ca", 0.9478, 0.6065, 0.6987], ["O", 0.124, 0.9488, 0.9195], ["O", 0.8498, 0.7846, 0.9084], ["O", 0.4755, 0.4827, 0.9638], ["O", 0.3417, 0.1641, 0.604], ["Ca", 0.1197, 0.4169, 0.7407], ["Ca", 0.8009, 0.2162, 0.7856], ["Ca", 0.686, 0.5212, 0.6329], ["Si", 0.4934, 0.8349, 0.6144], ["Ca", 0.5459, 0.4866, 0.6984], ["O", 0.1446, 0.7569, 0.6693], ["Ca", 0.3904, 0.0489, 0.7319], ["Ca", 0.3715, 0.5325, 0.9285], ["O", 0.1911, 0.3721, 0.9074], ["Si", 0.9973, 0.1891, 0.6139], ["O", 0.0386, 0.9538, 0.8032], ["O", 0.1615, 0.8521, 0.9648], ["O", 0.9249, 0.1008, 0.7878], ["O", 0.8928, 0.6614, 0.7397], ["O", 0.5118, 0.4845, 0.6042]]}, "definitions": "The barrier for holes is the channel's valence edge less the insulator's, and that for electrons is the insulator's conduction edge less the channel's. By our own rule, the glass's valence edge passes over one filled level for every 20 anions, which in oxides usually puts it 0.2 to 0.7 eV under the highest, and with nitrogen can put it further. Its conduction edge passes over up to as many empty levels that are spread over fewer than ten atoms.", "run_times": ["r²SCAN and HSE06 on the channel's crystal (4 atoms): 11 s on 16 vCPUs (Intel Xeon).", "melt, quench and vibrations of the glass with PET-MAD, 6 runs (115 atoms): 1,193 to 2,113 s each on 4 vCPUs (Intel Xeon).", "r²SCAN relaxation of the glass in the DFT code, 6 runs (115 atoms): 186 to 749 s each on 16 vCPUs (AMD EPYC).", "levels of the glass in the DFT code, once with HSE06 and twice with dielectric-dependent PBE0, 6 runs (115 atoms): 310 to 515 s each on 16 vCPUs (AMD EPYC).", "melt and quench of the insulator on the channel with PET-MAD, 10 runs (292 atoms): 948 to 1,615 s each on 16 vCPUs (AMD EPYC, Intel Xeon).", "r²SCAN relaxation of the stack in the DFT code, 10 runs (382 atoms): 313 to 1,161 s each on 16 vCPUs (Intel Xeon)."]}